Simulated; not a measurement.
{"formula": "Ca3SiO", "space_group": "Imma", "property": "Seebeck coefficient against doping and temperature", "of": {"carriers": "electrons"}, "method": {"name": "Boltzmann equation at a constant relaxation time, on r²SCAN's bands with spin–orbit coupling", "program": "The DFT code and BoltzTraP2 26.3.1", "known_error": "In our tests on 18 doped crystals with gaps under 1 eV in r²SCAN, it missed 76 measured coefficients by 24 μV/K in the median, and nine in ten by under 100."}, "notes": ["BoltzTraP2 interpolated the bands from 267 k-points that symmetry leaves distinct, and misses further points near the edges by about 2 meV.", "Each mass is that of one parabolic band with as many electrons and the same conductivity or Seebeck coefficient. Those are of the electrons alone, and count the undoped crystal's own among them.", "The values without an axis are for grains of all orientations side by side.", "While one sign of carrier conducts, the coefficient depends on how the relaxation time changes with energy, and not on its length. The second set of values has scattering in proportion to the density of states, which in doped crystals missed measurements by more, nearly always falling short, and sometimes had the wrong sign.", "The highest power factor is sought among the dopings of 10¹⁷ to 10²¹ per cm³ that give the coefficient the carriers' own sign, and leave the Fermi level within 0.5 eV of the gap.", "Doping only moves the Fermi level in the static crystal's bands, which is crude at 10²¹ per cm³. Phonon drag and polarons are left out, and whether the crystal can be so doped or so heated isn't calculated.", "The remaining notes are on the crystal's structure and ground state.", "A measured crystal that otherwise matches it is reported with a distortion to a lower symmetry, which the calculated one lacks."], "caution": "Some of these results are doubtful; see the notes after them.", "structure": {"cell": {"a": 6.637, "b": 9.388, "c": 6.66}, "sites": [["Ca", "4e", 0, 0.25, 0.0368], ["Ca", "8g", 0.25, 0.5185, 0.25], ["Si", "4e", 0, 0.25, 0.5011], ["O", "4a", 0, 0, 0]], "relaxed_in": "r²SCAN", "starting_structure": "a calculated one from the Materials Project"}, "values": {"net_doping_per_cm3": [1e+18, 1e+19, 1e+20, 1e+21], "seebeck_coefficient_microvolt_per_K": {"300 K": [-343, -164, -57, null], "600 K": [-151, -252, -110, null], "900 K": [20, -158, -154, null]}, "seebeck_coefficient_with_scattering_by_density_of_states_microvolt_per_K": {"300 K": [-274, -101, -13, null], "600 K": [-157, -177, -41, null], "900 K": [-26, -127, -74, null]}, "seebeck_coefficient_by_axis_microvolt_per_K": {"a": {"300 K": [-343, -164, -57, null], "600 K": [-173, -252, -109, null], "900 K": [1, -169, -153, null]}, "b": {"300 K": [-343, -163, -57, null], "600 K": [-121, -250, -110, null], "900 K": [43, -142, -154, null]}, "c": {"300 K": [-344, -165, -57, null], "600 K": [-159, -253, -110, null], "900 K": [14, -162, -154, null]}}, "conductivity_over_relaxation_time_1e18_per_ohm_m_s": {"300 K": [0.19, 1.7, 11, null], "600 K": [0.3, 1.4, 9.9, null], "900 K": [1.3, 1.6, 8.8, null]}, "conductivity_over_relaxation_time_by_axis_1e18_per_ohm_m_s": {"a": {"300 K": [0.2, 1.8, 11, null], "600 K": [0.3, 1.4, 10, null], "900 K": [1.3, 1.7, 9.1, null]}, "b": {"300 K": [0.18, 1.6, 10, null], "600 K": [0.3, 1.3, 9.3, null], "900 K": [1.3, 1.6, 8.3, null]}, "c": {"300 K": [0.19, 1.7, 11, null], "600 K": [0.3, 1.4, 10, null], "900 K": [1.3, 1.6, 8.9, null]}}, "undoped_seebeck_coefficient_microvolt_per_K": {"300 K": -39, "600 K": 31, "900 K": 47}, "undoped_seebeck_coefficient_with_scattering_by_density_of_states_microvolt_per_K": {"300 K": -72, "600 K": -30, "900 K": -8}, "undoped_seebeck_coefficient_by_axis_microvolt_per_K": {"a": {"300 K": -91, "600 K": 2, "900 K": 28}, "b": {"300 K": 37, "600 K": 66, "900 K": 70}, "c": {"300 K": -71, "600 K": 22, "900 K": 41}}, "undoped_conductivity_over_relaxation_time_1e18_per_ohm_m_s": {"300 K": 0.0048, "600 K": 0.27, "900 K": 1.3}, "undoped_conductivity_over_relaxation_time_by_axis_1e18_per_ohm_m_s": {"a": {"300 K": 0.0047, "600 K": 0.26, "900 K": 1.3}, "b": {"300 K": 0.0051, "600 K": 0.28, "900 K": 1.3}, "c": {"300 K": 0.0046, "600 K": 0.27, "900 K": 1.3}}, "undoped_carriers_of_each_sign_per_cm3": {"300 K": 1.3e+16, "600 K": 9.3e+17, "900 K": 5.6e+18}, "fermi_level_above_the_conduction_band_bottom_eV": {"300 K": [-0.04, 0.04, 0.18, null], "600 K": [-0.12, -0.02, 0.15, null], "900 K": [-0.14, -0.08, 0.12, null]}, "conductivity_mass_in_electron_masses": {"300 K": [0.15, 0.16, 0.26, null], "600 K": [0.2, 0.21, 0.29, null], "900 K": [0.26, 0.27, 0.32, null]}, "seebeck_mass_in_electron_masses": {"300 K": [0.31, 0.32, 0.42, null], "600 K": [0.36, 0.37, 0.43, null], "900 K": [0.41, 0.42, 0.47, null]}, "highest_power_factor_over_relaxation_time_1e10_W_per_m_K2_s": {"300 K": 4.7, "600 K": 12, "900 K": 21}, "doping_at_that_power_factor_per_cm3": {"300 K": 1e+19, "600 K": 6e+19, "900 K": 1e+20}, "seebeck_coefficient_at_that_power_factor_microvolt_per_K": {"300 K": -144, "600 K": -138, "900 K": -133}, "gap_of_these_bands_eV": 0.3}, "ground_state": {"method": "r²SCAN", "program": "dft", "energy_above_hull_meV_per_atom": 0, "magnetic_order": "none"}, "notes_on_the_results": {"notes": ["The undoped crystal's own electrons and holes change the coefficient by 10 μV/K or more up to 10¹⁸ per cm³ at 600 K and up to 10¹⁹ at 900 K, and the second set's often at heavier doping and lower temperature too. Those values, of which some even have their sign reversed, hang on the gap, and on giving electrons and holes the same relaxation time. r²SCAN usually makes a gap too narrow. HSE06 gives these bands a gap of 0.58 eV.", "The bands have a gap of 0.30 eV, against a gap of 0.30 eV without spin–orbit coupling.", "Within 0.3 eV of their bottom, the conduction bands have minima at Γ (one valley, shared by 2 bands).", "The undoped values hang on the gap, and the coefficient above all on the assumption that electrons and holes have the same relaxation time. At 600 and 900 K the two sets disagree even in its sign, so the bands alone don't settle it. At 300 K they hold only for a perfect crystal, since a real one's defects can outnumber so few carriers.", "A null Seebeck coefficient at one doping is where the Fermi level would lie over 0.5 eV beyond the gap, which wasn't calculated.", "The remaining notes are on the crystal's structure and ground state.", "In r²SCAN, a gap as narrow as this crystal's is often half the real one, or less."]}, "run_times": {"this_property": ["r²SCAN+SOC single point with band energies, 4 runs (10 atoms, 108 k-points): from 20 s (bands at 38 k-points) to 35 s (bands at 122 k-points) on 16 vCPUs (AMD EPYC), summing to 1.9 min.", "BoltzTraP2, band interpolation and Boltzmann transport (10 atoms, 11 bands, 267 irreducible k-points): 11 s on 4 vCPUs (Intel Xeon).", "BoltzTraP2, band interpolation and search for valleys (10 atoms, 11 bands, 267 irreducible k-points): 9 s on 4 vCPUs (Intel Xeon).", "Together these used 33 vCPU-minutes."]}}